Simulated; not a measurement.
{"formula": "SmPd3S4", "space_group": "Pm-3n", "property": "band gap", "method": {"name": "HSE06, without phonons or spin–orbit coupling", "program": "our DFT code", "known_error": "In our tests HSE06 closed several narrow gaps, of up to 0.3 eV, and an optical one of 0.75 eV. A zero can also be false where the real crystal has a lower symmetry."}, "notes": ["The calculation keeps the crystal's symmetry, so it could miss a gap that needs orbitals or charges to order, or atoms to pair.", "The remaining notes are on the crystal's structure and ground state.", "Sm is calculated as trivalent, with its 4f electrons held in the core, so their moment and levels are left out. Its PAW file is pslibrary's, regenerated with an added f projector that was set by agreement with VASP."], "values": {"band_gap_eV": 0.0}, "structure": {"cell": {"a": 6.706}, "sites": [["Sm", "2a", 0, 0, 0], ["Pd", "6c", 0.25, 0, 0.5], ["S", "8e", 0.25, 0.25, 0.25]], "relaxed_in": "r²SCAN", "starting_structure": "a calculated one from the Materials Project"}, "ground_state": {"method": "r²SCAN", "program": "our DFT code", "energy_above_hull_meV_per_atom": 0, "band_gap_eV": 0.0, "magnetic_order_without_4f_moments": "none"}, "run_times": {"this_property": ["Our DFT code, HSE06 single point with band energies (16 atoms, 54 k-points, bands at 6 k-points): 2.5 min on 16 vCPUs (AMD EPYC).", "Our DFT code, HSE06 single point (16 atoms, 54 k-points): 39 s on 16 vCPUs (AMD EPYC).", "Together these used 50 vCPU-minutes."]}}